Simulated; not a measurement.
{"formula": "NaPO3NH3", "space_group": "P6_3", "property": "point defect", "of": {"defect": "interstitial N"}, "method": {"name": "r²SCAN supercell at one k-point, searched from several starting structures in PBEsol, corrected for its size, and set against HSE06's band edges", "program": "VASP 6.6.1, with our DFT code for the band edges and the permittivity, and pydefect 0.10.1 for the correction"}, "notes": ["Charges from +1 to −3 were calculated, in a supercell of 108 atoms whose images lie 9.9 Å apart. There, at one mean-value k-point, away from Γ, VASP relaxed 22 defect structures with PBEsol, and then, with r²SCAN, the best at each charge that the defect held. A relaxation stops, often at its first step in the second functional, once it is predicted to gain under 4 meV more in the first or 8 meV in the second, and that gain is counted. One that runs out of steps may have up to 50 meV left. The size correction (after Kumagai and Oba) uses a static permittivity of 4.4 to 5.6 by axis.", "The remaining notes are on the crystal's structure and ground state.", "The gap in r²SCAN is typically 20 to 30% too narrow, by our tests."], "caution": "Some of these results are doubtful; see the notes after them.", "structure": {"cell": {"a": 5.743, "c": 5.995}, "sites": [["Na", "2a", 0, 0, 0], ["P", "2b", "1/3", "2/3", 0.1901], ["O", "6c", 0.1495, 0.3739, 0.2485], ["N", "2b", "1/3", "2/3", 0.8923], ["H", "6c", 0.1549, 0.6473, 0.8314]], "relaxed_in": "r²SCAN", "starting_structure": "a calculated one from the Materials Project"}, "values": {"host_band_gap_eV": 7.06, "stable_charges": null, "transition_levels": [{"charges": "+1/0", "above_valence_band_eV": 2.21, "below_conduction_band_eV": 4.85}, {"charges": "0/-1", "above_valence_band_eV": 3.67, "below_conduction_band_eV": 3.4}, {"charges": "-1/-3", "above_valence_band_eV": 5.13, "below_conduction_band_eV": 1.94}], "formation_energy_with_fermi_level_at_valence_band_top_eV": {"+1": 1.64, "0": 3.86, "-1": 7.53, "-2": 13.12, "-3": 17.78}, "formation_energy_with_fermi_level_in_mid_gap_eV": 3.86, "growth_for_these_energies": {"chemical_potentials_from_elements_at_0_K_eV": {"N": -1.03}, "in_equilibrium_with": ["N₂ gas at 1000 K and 1 bar", "solid NaPO₃ from the Materials Project"]}, "unpaired_electrons": {"+1": 0, "0": 1, "-1": 0, "-3": 0}, "capture_of_a_carrier": {"charge_before": -1, "captures": "hole", "zero_phonon_line_eV": 3.67, "relaxation_energy_eV": 2.14, "mean_phonon_energy_meV": 83, "huang_rhys_factor": 25.9, "classical_barrier_to_nonradiative_capture_eV": 0.27, "emission_peak_if_radiative_eV": 1.53, "emission_width_at_300_K_eV": 1.03}}, "ground_state": {"method": "r²SCAN", "program": "our DFT code", "energy_above_hull_meV_per_atom": 0, "magnetic_order": "none"}, "notes_on_the_results": {"notes": ["Aligned by the mean electrostatic potential, HSE06's valence-band top lies 0.81 eV below r²SCAN's, and its conduction-band bottom 0.35 eV above r²SCAN's, whose gap is 5.90 eV with the supercell's settings. Unless it is said below, a deep level stays put while those edges move, so its depth changes by that edge's shift.", "The level (−1/−3) takes more than one electron at once (negative U), and there the charge −2 lies 0.47 eV higher.", "At a charge of −3, it has 1 H at 1.02 Å and 1 P at 1.58 Å, and one O atom has moved 1.9 Å away from it. At a charge of −1, it has 2 H at 1.01 Å, and 2 H atoms have moved 0.8 Å off their sites. At a charge of 0, with one unpaired electron and 89% of the atoms' spin on two N, it has 2 H at 1.02 to 1.04 Å, and 2 H atoms have moved 1.2 to 1.5 Å off their sites. At a charge of +1, it has 2 H at 1.03 to 1.08 Å and 1 N at 1.23 Å, and 2 H atoms have moved 1.4 to 1.7 Å off their sites.", "By these energies the crystal can't form from H₂, N₂ and O₂ at 1000 K and 1 bar (−0.71 eV for H, −1.03 eV for N and −1.10 eV for O), so the growth that needs the least of those gases is taken, whether or not it is the best. From its element at 0 K, whatever else that would form, it costs 1.03 eV less.", "At a charge of −1 the defect can capture a hole from the valence-band top, which frees 3.67 eV. The atoms then move, by 3.6 amu^½ Å in mass-weighted distance, and give 2.14 eV to phonons, so the emission peaks at 1.53 eV. Of that relaxation, 0.39 eV is the correction for the cell's size, mostly for the ions' polarisation beyond it. The motion and its forces are only those within the cell. By the forces that set off that motion, the phonons' mean energy is 83 meV, and so the Huang–Rhys factor is 26. That makes the band 0.99 eV wide at half its height in the cold, and 1.03 eV at 300 K. The two states' parabolas cross 0.27 eV up, which is the classical barrier to capture without light. Any error in HSE06's gap passes into these energies. Stiff modes rule the phonons' mean energy, so the Huang–Rhys factor is a lower bound. The hole is taken from its band's edge, though by this method it first traps itself in this crystal, by 0.96 eV, which would lower the zero-phonon line by as much. In our tests in GaN, this method's emission peaks were 0.15 to 0.9 eV too low.", "A separate search, for the crystal's doping limits, found this defect lower, with a formation energy at the valence-band top of −0.63 eV at a charge of +3 and 0.60 eV at +2. So which charges are stable isn't settled, nor is any level or energy that this undercuts.", "These numbers aren't settled, and are only for information. The charges that came out stable are +1, 0, −1 and −3.", "With the Fermi level less than 1.14 eV below the conduction-band bottom its energy is below zero, so it would form until it had pushed the Fermi level back.", "The size correction reaches 2.2 eV, so the energy at a charge of −3 is less sure. Each charge's spin was chosen at a k-point that splits degenerate levels, and in PBEsol unless another came close there, so a higher one may be the true one. Only its likeliest places were calculated, so a lower one may have been missed. Only the nearest neighbours are listed, so longer bonds may be left out. HSE06 often makes so wide a gap too narrow, by a few tenths of an eV or, in the widest, by over 2 eV, so levels may lie further from one edge or both than is given, and one just inside the true gap may be missed. The edges' error also passes into the formation energies of charged states, and of those with a shallow or localised carrier."], "on_the_method": {"known_error": "This sort of defect wasn't checked systematically, but donors' levels deeper than 0.1 eV were 0.4 eV from measured ones on average, and anion vacancies' 0.6 eV; formation energies were 0.5 eV off for Schottky and Frenkel pairs, nearly all in halides, and a like calculation of neutral oxygen vacancies was 0.8 eV off."}}, "run_times": {"this_property": ["Our DFT code, r²SCAN single point (18 atoms, 4×4×4 k-mesh): 7 s on 4 vCPUs (AMD EPYC).", "Our DFT code, HSE06 single point (18 atoms, 4×4×4 k-mesh): 22 s on 16 vCPUs (AMD EPYC).", "Our DFT code, r²SCAN single point with band energies (18 atoms, 5×5×5 k-mesh, bands at 4 k-points): 12 s on 4 vCPUs (AMD EPYC).", "Our DFT code, r²SCAN DFPT Γ-point phonons, permittivity and Born charges with their ground state (18 atoms, 4×4×4 k-mesh, further k-points of its own for the field's response): 21 s on 16 vCPUs (AMD EPYC).", "pydefect, finite-size charge corrections, 27 runs: 2 to 4 s each on 4 vCPUs (AMD EPYC), summing to 72 s.", "Its runs, timed or not, include those on the perfect crystal, and any on an element, but not those behind its hull of competing phases."]}}